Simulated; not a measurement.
{"material": "amorphous SiO₂/largely crystalline HfO₂ with an oxide layer of 50% Al and 50% Tm", "family": "dipole layers between amorphous silica and largely crystalline hafnia", "design": {"dopant": "Tm", "codopant": "Al", "share": 50}, "added_cations_1e14_per_cm2": {"Al": 3.63, "Tm": 3.63}, "method": "Learned potentials made this structure. NEP89 quenched the two films, and PET-MAD relaxed them, and then, with every mass set to 25 u, melted the middle of the stack at 5000 K, held it at 3200 K for 4.5 ps, cooled it to 1400 K in 9 ps and then to 100 K, and relaxed it. r²SCAN in our DFT code at 500 eV (PAW, Γ point, dipole correction) then relaxed it for up to 12 steps, towards 0.12 eV/Å. Atoms tagged 0 stayed where the potentials put them, and those tagged 2 moved as one body. The undoped stacks' and crystalline oxides' values were calculated beforehand in our DFT code, with the same PAW files. A threshold shift is the vacuum step of a blank, which is the same stack with a layer of HfO₂, less this stack's. The learned potential is poor for open 4f shells, so it melted Lu in place of Tm, and only the DFT relaxation tells the two apart. There Tm is trivalent, with its 4f electrons held in the core, so their levels are left out of the gap.", "check_against_measurements": "This method missed its check: for six elements, differences between mean shifts were 0.32 V off, where 0.25 was allowed and predicting no change gives 0.44. That supports a large change's direction, and not its size. The other quantities are unchecked. Measured with Al alone, in other stacks: +40 mV for each 10¹⁴/cm² (Suarez-Segovia et al., IEEE Electron Device Letters), and +0.12 V for 0.56 nm of its oxide (Zheng et al., IEEE Transactions on Electron Devices, 2022). No measured shift was compared for Tm.", "limits": "There is no silicon channel, gate metal or fixed charge, and the layer was put at the interface by hand. The potentials have no explicit long-range electrostatics. PET-MAD's energies favour large dipoles more than r²SCAN's do, so it probably exaggerates differences between layers. The slab's free faces can set its gap. The melt's height is fixed by an assumed volume for each oxide, which the added thickness mostly repeats.", "note": "This is one small glass. Its step scatters from glass to glass by 0.6 to 1.2 V, depending on the layer, so only the mean of many is a prediction. A state's shares are as our DFT code divides it among the atoms, and another division would give other shares.", "caution": "Some of these results are doubtful; see the notes after them.", "zero_of_the_shifts": "The blank only adds HfO₂ to HfO₂, which should shift nothing, yet its vacuum step lies 0.26 ± 0.05 V from that of the stack with no layer, for an unknown cause. So the zero of these shifts is unsure by about that much, and those from the blank were mostly more negative than the measured ones. This layer's mean shift is negative from the blank and positive from the stack with no layer, so the calculation doesn't show which way it moves a threshold.", "threshold_shift_of_all_cells_V": {"mean": -0.088, "standard_error": 0.086, "cells": 127, "mean_from_the_stack_with_no_layer": 0.173}, "r2SCAN": {"vacuum_step_hafnia_less_silica_eV": -1.481, "slab_gap_eV": 4.273, "highest_filled_state_shares": {"O": 0.95, "Si": 0.01, "Hf": 0.02, "Tm": 0.01, "Al": 0.02}, "lowest_empty_state_shares": {"O": 0.42, "Si": 0.01, "Hf": 0.54, "Tm": 0.03, "Al": 0.0}, "threshold_shift_V": 0.059, "largest_force_left_eV_per_angstrom": 1.951, "dopants": {"Al": {"effective_coordination_number": 3.9, "oxygen_bond_angstrom": 1.748, "share_of_its_oxygens_on_Si": 0.56, "share_of_its_oxygens_on_Hf": 0.56}, "Tm": {"effective_coordination_number": 4.84, "oxygen_bond_angstrom": 2.179, "share_of_its_oxygens_on_Si": 0.45, "share_of_its_oxygens_on_Hf": 0.65}}, "Si_O_Si_bridges": 40, "oxygens_on_one_Si": 16, "O_O_bonds": 0}, "structure_from_the_learned_potentials": {"cell_angstrom": [10.5, 10.5, 29.0], "elements": "O O Si O O O O O O Si Si O Si Si Si O O O Si O O O Si O O O Si Si O O Si O O O Si O Si O O Si O O O O O Si O Si O Si Si O O Si Si Si O O O O O Si O O O O Si Si O O O O Hf Hf O Hf O O Hf O Hf O O Hf Hf O Hf O Hf O O O O O O Hf O O O O O Hf O Hf O O Hf Hf O O Hf O O O O O O O O O Hf O O O O Hf O O Hf Hf Hf O O Hf O Hf Hf O O O O O Hf O O O O Tm Al Tm O O Al O O O O O Tm Al Tm O Al O", "tags": "10000100011111010100010000011110100100011101110110011100100100010010101011121212111122212122221111112211112121212221212212112212111122222222112211111111111111111111", "positions_angstrom": [[5.29, 3.963, 10.278], [2.27, 1.735, 8.506], [4.449, 5.534, 6.309], [8.019, 7.15, 5.316], [8.524, 3.012, 6.541], [0.621, 4.459, 10.579], [5.318, 6.712, 5.568], [0.569, 9.319, 8.756], [6.514, 10.289, 7.806], [2.975, 0.784, 9.694], [2.179, 10.055, 12.456], [5.954, 8.695, 9.984], [1.13, 8.923, 16.378], [0.769, 5.975, 16.272], [6.81, 8.898, 8.624], [1.215, 1.13, 18.099], [5.598, 1.404, 5.943], [8.334, 9.052, 9.233], [6.651, 0.181, 6.208], [6.735, 7.722, 7.514], [9.37, 0.597, 7.96], [1.266, 8.812, 18.056], [8.494, 4.187, 7.653], [1.124, 5.967, 8.432], [9.398, 8.479, 7.007], [2.342, 7.92, 7.285], [1.857, 1.486, 6.918], [9.728, 3.641, 10.274], [4.336, 1.454, 10.284], [6.601, 4.789, 14.095], [8.263, 1.666, 11.744], [7.057, 4.287, 8.354], [2.018, 6.795, 10.612], [2.818, 5.676, 6.215], [5.484, 4.293, 8.698], [0.102, 10.113, 16.012], [4.62, 2.615, 6.441], [8.17, 0.663, 5.772], [8.886, 5.684, 7.237], [5.869, 7.818, 11.352], [1.547, 3.803, 13.672], [4.552, 6.896, 11.138], [1.88, 10.378, 6.687], [2.941, 8.585, 12.34], [9.671, 2.212, 11.064], [0.763, 6.011, 10.003], [4.791, 5.529, 7.904], [2.559, 4.978, 14.091], [5.822, 8.428, 12.865], [1.972, 9.331, 7.92], [1.638, 6.504, 6.965], [8.464, 4.42, 10.854], [10.037, 5.053, 15.749], [3.078, 7.081, 11.747], [9.27, 1.555, 6.637], [6.573, 7.714, 5.894], [9.919, 6.765, 10.461], [0.367, 1.914, 6.36], [4.869, 4.063, 5.709], [6.938, 1.848, 10.802], [4.868, 2.918, 8.043], [9.285, 6.987, 6.355], [3.149, 9.836, 8.912], [5.207, 2.625, 12.574], [9.59, 3.572, 8.681], [6.321, 9.27, 5.422], [5.423, 2.464, 10.958], [9.541, 9.507, 8.263], [2.134, 0.411, 11.049], [3.066, 2.214, 6.121], [2.847, 6.064, 12.96], [0.346, 6.641, 5.963], [5.45, 5.024, 15.824], [8.348, 4.537, 19.61], [9.94, 0.733, 20.003], [3.093, 0.855, 22.147], [6.524, 8.696, 19.201], [8.343, 9.947, 21.668], [4.89, 4.938, 19.292], [6.591, 7.542, 23.681], [10.057, 1.288, 16.899], [7.301, 4.015, 16.518], [7.585, 6.658, 15.835], [6.485, 2.305, 17.392], [10.092, 6.103, 22.158], [3.089, 4.729, 23.632], [8.346, 3.438, 23.254], [4.953, 1.04, 17.895], [4.844, 8.69, 23.252], [8.562, 8.346, 13.767], [1.344, 7.219, 21.866], [4.841, 1.974, 21.861], [4.843, 7.221, 21.863], [3.09, 9.979, 23.615], [8.94, 5.712, 13.189], [8.283, 9.987, 19.482], [6.715, 0.668, 20.066], [5.755, 2.334, 15.232], [8.612, 8.64, 17.855], [10.043, 8.762, 19.954], [10.091, 7.541, 23.681], [3.093, 6.102, 22.158], [2.818, 3.403, 19.266], [1.291, 4.627, 19.573], [4.751, 3.688, 17.511], [10.093, 3.591, 19.147], [6.592, 6.105, 22.155], [3.151, 1.962, 17.96], [10.096, 2.288, 23.674], [9.805, 2.425, 15.427], [8.343, 8.693, 23.253], [6.589, 5.756, 20.068], [8.348, 4.697, 21.675], [1.347, 1.973, 21.856], [1.338, 9.944, 21.668], [5.413, 6.18, 17.665], [6.595, 9.985, 23.624], [3.017, 0.448, 19.869], [4.848, 9.946, 21.669], [10.097, 4.731, 23.632], [1.104, 10.201, 19.581], [3.093, 2.285, 23.681], [6.822, 3.355, 19.095], [10.162, 6.02, 20.086], [4.838, 4.695, 21.675], [4.842, 3.438, 23.256], [8.192, 1.035, 17.699], [6.593, 4.732, 23.626], [6.68, 7.827, 17.377], [7.214, 6.899, 13.808], [10.09, 7.415, 18.544], [5.664, 9.058, 16.335], [8.341, 7.222, 21.864], [10.095, 0.854, 22.148], [6.593, 2.291, 23.677], [1.343, 8.688, 23.252], [6.593, 0.856, 22.149], [3.095, 7.539, 23.684], [10.092, 9.983, 23.623], [8.344, 1.973, 21.861], [1.039, 5.793, 17.861], [5.208, 6.792, 14.862], [1.345, 3.437, 23.254], [1.343, 4.693, 21.673], [2.51, 8.81, 15.647], [8.508, 0.159, 12.167], [8.619, 5.922, 18.099], [3.656, 2.135, 14.377], [9.474, 9.55, 13.021], [5.028, 10.108, 19.509], [3.925, 4.307, 14.632], [3.174, 0.242, 13.543], [8.706, 6.009, 11.455], [7.164, 6.841, 11.56], [0.204, 7.512, 16.273], [2.643, 2.122, 16.131], [3.168, 5.838, 19.967], [2.058, 5.827, 15.385], [9.887, 3.813, 13.842], [6.486, 3.076, 13.764], [4.372, 8.736, 14.658], [8.061, 2.582, 13.11], [8.45, 5.298, 16.478], [0.661, 9.773, 12.916]]}, "structure_after_r2SCAN": {"cell_angstrom": [10.5, 10.5, 29.0], "elements": "O O Si O O O O O O Si Si O Si Si Si O O O Si O O O Si O O O Si Si O O Si O O O Si O Si O O Si O O O O O Si O Si O Si Si O O Si Si Si O O O O O Si O O O O Si Si O O O O Hf Hf O Hf O O Hf O Hf O O Hf Hf O Hf O Hf O O O O O O Hf O O O O O Hf O Hf O O Hf Hf O O Hf O O O O O O O O O Hf O O O O Hf O O Hf Hf Hf O O Hf O Hf Hf O O O O O Hf O O O O Tm Al Tm O O Al O O O O O Tm Al Tm O Al O", "tags": "10000100011111010100010000011110100100011101110110011100100100010010101011121212111122212122221111112211112121212221212212112212111122222222112211111111111111111111", "positions_angstrom": [[5.26, 3.989, 10.272], [2.27, 1.735, 8.506], [4.449, 5.534, 6.309], [8.019, 7.15, 5.316], [8.524, 3.012, 6.541], [0.482, 4.668, 10.623], [5.318, 6.712, 5.568], [0.569, 9.319, 8.756], [6.514, 10.289, 7.806], [2.948, 0.793, 9.686], [2.001, 10.262, 12.421], [5.808, 8.797, 9.866], [0.724, 9.403, 15.998], [0.364, 6.457, 16.031], [6.81, 8.898, 8.624], [0.595, 1.732, 17.746], [5.598, 1.404, 5.943], [8.316, 9.074, 9.24], [6.651, 0.181, 6.208], [6.735, 7.722, 7.514], [9.37, 0.597, 7.96], [0.661, 9.542, 17.658], [8.494, 4.187, 7.653], [1.124, 5.967, 8.432], [9.398, 8.479, 7.007], [2.342, 7.92, 7.285], [1.857, 1.486, 6.918], [9.643, 3.769, 10.285], [4.284, 1.468, 10.341], [6.44, 5.11, 14.103], [8.174, 1.876, 11.902], [7.057, 4.287, 8.354], [1.653, 7.172, 10.586], [2.818, 5.676, 6.215], [5.484, 4.293, 8.698], [-0.39, 10.474, 15.32], [4.62, 2.615, 6.441], [8.17, 0.663, 5.772], [8.886, 5.684, 7.237], [5.604, 7.941, 11.211], [1.247, 4.053, 13.586], [4.254, 7.081, 10.991], [1.88, 10.378, 6.687], [2.759, 8.779, 12.345], [9.584, 2.419, 11.214], [0.576, 6.177, 9.928], [4.791, 5.529, 7.904], [2.249, 5.234, 13.977], [5.646, 8.648, 12.673], [1.972, 9.331, 7.92], [1.638, 6.504, 6.965], [8.342, 4.539, 10.808], [9.612, 5.534, 15.573], [2.808, 7.313, 11.659], [9.27, 1.555, 6.637], [6.573, 7.714, 5.894], [9.633, 6.83, 10.128], [0.367, 1.914, 6.36], [4.869, 4.063, 5.709], [6.867, 1.878, 10.92], [4.868, 2.918, 8.043], [9.285, 6.987, 6.355], [3.149, 9.836, 8.912], [5.08, 2.814, 12.585], [9.59, 3.572, 8.681], [6.321, 9.27, 5.422], [5.354, 2.51, 10.994], [9.541, 9.507, 8.263], [1.981, 0.491, 10.962], [3.066, 2.214, 6.121], [2.544, 6.216, 12.772], [0.346, 6.641, 5.963], [5.104, 5.495, 15.683], [7.744, 5.189, 19.372], [9.44, 1.408, 19.781], [2.574, 1.574, 21.885], [6.128, 9.279, 19.028], [7.823, 10.666, 21.406], [4.368, 5.517, 19.094], [6.072, 8.261, 23.42], [9.515, 1.573, 16.532], [6.935, 4.499, 16.666], [7.075, 7.043, 15.678], [6.002, 2.799, 17.404], [9.573, 6.822, 21.896], [2.569, 5.447, 23.37], [7.827, 4.157, 22.993], [4.424, 1.54, 17.696], [4.325, 9.408, 22.99], [8.338, 8.659, 13.804], [0.825, 7.938, 21.604], [4.322, 2.692, 21.6], [4.324, 7.94, 21.602], [2.571, 10.698, 23.353], [8.736, 6.114, 12.974], [7.776, 10.62, 19.229], [6.166, 1.299, 19.754], [5.515, 2.711, 15.242], [8.18, 9.283, 17.55], [9.573, 9.426, 19.67], [9.572, 8.26, 23.419], [2.574, 6.821, 21.896], [2.243, 4.039, 18.997], [0.741, 5.266, 19.349], [4.26, 4.17, 17.358], [9.515, 4.294, 19.011], [6.073, 6.824, 21.894], [2.66, 2.533, 17.755], [9.577, 3.007, 23.413], [9.353, 2.931, 15.327], [7.824, 9.411, 22.991], [6.069, 6.469, 19.81], [7.828, 5.416, 21.414], [0.828, 2.691, 21.594], [0.819, 10.663, 21.406], [4.938, 6.686, 17.464], [6.076, 10.703, 23.362], [2.484, 1.098, 19.554], [4.329, 10.664, 21.407], [9.578, 5.45, 23.371], [0.553, 10.874, 19.31], [2.574, 3.004, 23.42], [6.167, 3.978, 19.11], [9.694, 6.748, 19.841], [4.319, 5.414, 21.414], [4.323, 4.157, 22.995], [7.731, 1.536, 17.524], [6.074, 5.45, 23.364], [6.316, 8.272, 17.254], [7.051, 7.26, 13.632], [9.636, 8.05, 18.267], [5.256, 9.438, 16.206], [7.822, 7.94, 21.602], [9.575, 1.572, 21.887], [6.073, 3.01, 23.416], [0.824, 9.407, 22.991], [6.073, 1.575, 21.888], [2.576, 8.258, 23.422], [9.573, 10.701, 23.362], [7.825, 2.691, 21.6], [0.58, 6.419, 17.634], [4.753, 7.102, 14.619], [0.826, 4.156, 22.992], [0.824, 5.412, 21.411], [2.178, 9.263, 15.454], [8.501, 0.51, 12.564], [8.135, 6.606, 17.878], [3.469, 2.424, 14.246], [9.457, 9.981, 13.57], [4.504, 10.6, 19.259], [3.628, 4.608, 14.531], [3.094, 0.487, 13.4], [8.454, 6.201, 11.233], [6.866, 6.927, 11.394], [-0.159, 7.998, 15.899], [2.306, 2.408, 15.897], [2.667, 6.508, 19.729], [1.67, 6.145, 15.202], [9.603, 4.228, 13.657], [6.295, 3.402, 13.788], [4.079, 9.078, 14.45], [7.84, 2.941, 13.102], [8.046, 5.756, 16.334], [0.542, 10.026, 13.023]]}, "notes_on_the_results": {"known_limit": "Where our DFT code holds a lanthanide's 4f shell in the core, it uses pslibrary's PAW files with an added f projector. That projector was set by agreement with VASP, so a repeat in VASP isn't wholly independent. "}, "run_times": ["melt and quench of 2 cells with the learned potential PET-MAD, 64 runs (164 atoms): 3,037 to 5,929 s each on 4 vCPUs (AMD EPYC, Intel Xeon).", "r²SCAN relaxation in our DFT code, 127 runs (164 atoms): 94 to 840 s each on 16 vCPUs (AMD EPYC, Intel Xeon).", "HSE06 single point in our DFT code, 4 runs (164 atoms): 530 to 1,198 s each on 16 vCPUs (AMD EPYC, Intel Xeon)."]}